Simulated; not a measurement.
{"film": "amorphous InGaZnO₄ of low density (4.75 g/cm³)", "defect": "one added H", "method": "Plane-wave PAW DFT in VASP 6.6.1, with the potentials In_d, Ga_d_GW, Zn, O and H, at 450 eV, in a periodic amorphous cell of about 72 metal atoms, made self-consistent at the one k-point (¼, ¼, ¼). Each run begins with a rough one in PBEsol, which in a charged cell gives a BRMIX warning, as it starts from neutral atoms. Every run is a single point at a structure that r²SCAN relaxed in our DFT code, in a cell that a learned potential had quenched. A defect's structure is a minimum from a search about one site. It needn't be the lowest there, nor its charge the stable one. The cell has one defect for about 100 O, and a uniform background cancels any charge. Its O are matched to the perfect film's by the least movement, which also names any vacant site, and a distance from the defect is from the nearest of that site and its H. r²SCAN and LAK are meta-GGAs, and HSE06 is a screened hybrid. A shift is a core electron's binding energy, as XPS sees it, less its element's mean in the perfect cell. An initial-state shift has no hole, and is that of the depth of r²SCAN's 1s level, for the metals too. A shift with the hole comes from the cost in total energy of taking an electron from one atom's O 1s, In 3d, Ga 2p or Zn 2p shell and out of the cell, while the valence electrons relax, without spin, and the atoms and the other core electrons are held. That cost less the 1s level's depth is set against its mean over eight O, or two atoms of that metal, drawn at random from the perfect cell, and the difference is added to the initial-state shift. A defect's cell is aligned with the perfect one on the levels of the half of the atoms that lie furthest from the defect. The atoms described are any hydroxyl's O, the nearest metal to any H on metal and, where electrons are trapped, the nearby metal or pair of metals whose spheres gain most s electrons in r²SCAN. Beside an H, those must also match the metals that hold the electrons in our DFT code. If that leaves no O or no metal, the most changed one is added, which is that within 4 Å whose 1s level the defect moves most, up or down. In, Ga and Zn count as bonded to O within 2.65, 2.35 and 2.5 Å, and to H within 2.45, 2.2 and 2.25, and H to O within 1.3.", "film's_making": "The film is modelled by 8 cubic, periodic and stoichiometric cells of 168 atoms, with no surface and no hydrogen of their own. A learned potential cooled each from a melt, at 10 K/ps from 1,900 to 700 K, in a swollen box that it then released, which left it less dense, with wider voids. r²SCAN relaxed the cells to zero pressure, though a cube keeps a shear stress of about 1 GPa, and aged them: it put a vacancy (neutral, and +2) or a proton at each O, or a hydride beside each metal atom, relaxed, undid that and relaxed again, and kept any form that was over 0.04 eV lower with no O–O or metal–metal bond. A wider search can still find lower ones. A sputtered or ALD film isn't made so, and its structure may differ.", "known_errors": "An initial-state shift can have the wrong sign beside a defect: in our first 450 or so defects, r²SCAN's hole added 0.4 to 1.0 eV at a hydroxyl, and took 0.3 to 1.0 eV from a metal with trapped electrons, 0.2 ± 0.1 from a hydride's metal and 0.1 ± 0.2 from an O beside a vacancy. Beside a charged defect that was alone, with no free carriers, the shifts would be roughly 0.2 eV higher for each positive charge and lower for each negative one, which can be 100% of them, and that isn't added. The few drawn atoms leave the zero of the shifts with a hole unsure by about 0.04 eV, or 8% of a shift of 0.5 eV. In five defects' cells, a cutoff of 600 eV or four k-points moved r²SCAN's shifts by at most 0.01 eV, or 2% of their mean size. Between gases, such shifts were within about 5% of those of PySCF with all electrons, though each metal had only two or three gases. No larger cell was tried, and no second code has repeated a film.", "lab_check": "Against hydroxyls' measured O 1s shifts in eight crystalline hydroxides and oxyhydroxides, r²SCAN's were 14% (0.16 eV) off on average, mostly too small, which passes our bar of 25%. LAK's and HSE06's were 12% off. In amorphous InGaZnO₄, ZnGa₂O₄ and ZnAl₂O₄, seven separations of O 1s from a metal's line, less the same in that metal's own oxide, were 92% (0.23 eV) off in r²SCAN, which misses that bar, though the sources themselves scatter by 0.1 to 0.3 eV. The shifts of metal–metal bonds in GaSe and InSe had the right sign and were 33% too small, but are too few for a test. No shift at a vacancy or a hydride was checked.", "series": "XPS shifts: added H atoms in amorphous InGaZnO₄ of low density (4.75 g/cm³)", "cell": {"name": "cell 6, site 102", "atoms_with_no_defect": "In24 Ga24 Zn24 O96", "side_Å": 13.84, "film's_density_g/cm³": 4.75}, "charge": "+1", "hydrogen_is": "a hydroxyl", "atoms_within_4_Å_of_the_defect_or_described_below,_by_their_numbers_in_this_cell,_xyz_in_Å": "H 168: 0.00 0.00 0.00; O 142: 0.73 0.39 -0.50; In 1: 2.05 1.45 0.79; In 15: 0.15 1.78 -2.02; O 78: -1.79 2.03 -1.02; Zn 48: -2.53 0.00 -1.62; O 90: 1.07 1.23 2.63; O 163: -3.33 -0.59 -0.12; Zn 67: -0.67 2.05 2.85; O 114: -1.58 0.53 -3.16; O 102: 1.80 2.95 -1.06; Zn 51: -2.15 3.04 0.55; O 165: -2.47 1.88 2.14; Zn 68: -3.50 0.36 1.68; O 108: -0.50 3.65 1.43", "atoms": [{"line": "O 1s of atom 142", "is": "a hydroxyl's O", "neighbours_(and_how_many_O_each_metal_has)": "In at 2.13 Å (5 O), In at 2.14 Å (6 O); H at 0.965 Å", "from_the_defect_Å": 0.96, "in_the_perfect_film": "Zn at 1.90 Å (3 O), In at 2.10 Å (5 O), In at 2.10 Å (6 O)", "moved_from_there_Å": 0.42, "initial-state_shift_in_r²SCAN_eV": 1.13, "of_which_the_change_from_the_perfect_film_eV": 1.16, "shift_with_the_hole_eV": {"r²SCAN": 1.99, "LAK": 2.11, "HSE06": 2.07}}, {"line": "In 3d of atom 15", "is": "the most changed metal within 4 Å", "neighbours": "O at 2.10, 2.14, 2.15, 2.20, 2.24 and 2.42 Å; nearest metal In at 3.15 Å", "from_the_defect_Å": 2.69, "in_the_perfect_film": "O at 2.10, 2.11, 2.13, 2.26, 2.28 and 2.31 Å; nearest metal Zn at 2.86 Å", "moved_from_there_Å": 0.14, "initial-state_shift_in_r²SCAN_eV": 0.33, "of_which_the_change_from_the_perfect_film_eV": 0.54, "shift_with_the_hole_eV": {"r²SCAN": 0.34, "LAK": 0.37, "HSE06": 0.35}}], "other_atoms_within_4_Å": {"columns": "the atom (and its neighbours), its distance from the defect in Å, its initial-state shift in r²SCAN, and the change in that from the perfect film, in eV", "rows": ["In 1 (5 O) 2.63 0.09 0.10", "O 78 (In2Zn2) 2.89 0.17 0.36", "Zn 48 (4 O, was 3 O) 3.01 0.70 0.12", "O 90 (InZn2) 3.10 -0.46 0.13", "O 163 (InZn3) 3.38 -0.51 0.03", "Zn 67 (4 O) 3.57 -0.49 0.04", "O 114 (In2GaZn, was In2Ga) 3.58 0.38 0.93", "O 102 (In2GaZn) 3.62 0.48 0.29", "Zn 51 (4 O) 3.77 -0.26 0.08", "O 165 (Zn4) 3.78 -0.40 -0.01", "Zn 68 (4 O) 3.90 -0.90 -0.06", "O 108 (InZn3) 3.95 -0.16 0.07"]}, "initial-state_shifts_in_r²SCAN_of_the_cell's_95_O_other_than_a_hydroxyl's": {"mean_change_from_the_perfect_film_of_the_7_within_4_Å_eV": 0.26, "greatest_eV": {"here": 1.11, "at_the_same_sites_in_the_perfect_film": 1.05}, "number_over_+0.8_eV": {"here": 3, "at_the_same_sites_in_the_perfect_film": 2}}, "rough_addition_to_the_shifts_beside_the_defect_if_it_were_alone,_with_no_background_or_free_carriers,_as_a_point_charge_in_the_film's_calculated_static_permittivity_eV": 0.3, "mean_seconds_for_one_hole_on_16_vCPUs,_with_the_last_two_starting_from_r²SCAN's_orbitals": {"the start in PBEsol": 287, "r²SCAN": 494, "LAK": 566, "HSE06": 2646}, "run_times": ["r²SCAN ground state, with core levels and field gradients, in VASP, 2 runs (168 to 169 atoms): 785 to 1,453 s each on 16 vCPUs (AMD EPYC, Intel Xeon).", "single points with a core hole in r²SCAN, then LAK, then HSE06, in VASP, 2 runs (169 atoms): 3,750 to 4,238 s each on 16 vCPUs (AMD EPYC, Intel Xeon).", "LAK ground state, with core levels and field gradients, in VASP (169 atoms): 722 s on 16 vCPUs (Intel Xeon).", "HSE06 ground state, with core levels and field gradients, in VASP (169 atoms): 3,003 s on 16 vCPUs (AMD EPYC)."]}